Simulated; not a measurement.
{"formula": "Y2AlSnC", "space_group": "P4/mmm", "property": "optical response and colour of a metal", "method": {"name": "r²SCAN", "program": "dft", "known_error": "In our tests on 21 metals, its reflectance near 633 nm missed the measured one by 4 percentage points in the median, but by 19 to 28 in copper, TiN and AuAl₂, and in an earlier test by 38 in VN."}, "notes": ["The spectrum is that of independent particles, without local fields or spin–orbit coupling. The free electrons' damping isn't calculated, but taken as 0.1 eV. The transitions between bands are smeared by 0.1 eV, and their lifetimes, which would smooth peaks and dips, are left out.", "A reflectance is a flat surface's at normal incidence, and the colour is that of its mirror reflection in daylight. They and ε are means over polarisations. The film is free-standing and has that mean ε, and the sunlight is AM1.5G. The sphere is far smaller than the wavelength, and a value for a range is a mean over photon energy. The dip is the lowest clear local minimum from 390 to 750 nm, and its place is only rough.", "The lowest plasmon is taken as the first energy at which ε₁ rises through zero with an ε₂ under 2, or under 5 if that zero is sharp. The strongest peak of energy loss can lie far higher. Over 8 eV ε₁ often grazes zero, so the plasmon can be many eV wide, and another zero could have counted. Its energy hasn't been tested against measurement."], "structure": {"cell": {"a": 5.017, "c": 4.033}, "sites": [["Y", "2e", 0, 0.5, 0.5], ["Al", "1a", 0, 0, 0], ["Sn", "1c", 0.5, 0.5, 0], ["C", "1b", 0, 0, 0.5]], "relaxed_in": "r²SCAN", "starting_structure": "a calculated one from the Alexandria database"}, "values": {"unscreened_plasma_energy_of_free_electrons_eV": 4.18, "least_unscreened_plasma_energy_over_polarisations_eV": 3.81, "polarisation_of_plasmon_and_onset": "along c", "lowest_plasmon_eV": 14.3, "interband_onset_eV": null, "reflectance_percent": {"450 nm": 49, "550 nm": 49, "633 nm": 52, "650 nm": 52}, "permittivity_at_633_nm": {"ε1": 1.9, "ε2": 20}, "dip_in_reflectance": {"wavelength_nm": 410, "reflectance_percent": 46}, "interband_ε2": {"0.5 eV": 28, "0.75 eV": 22, "1 eV": 18, "1.25 eV": 19, "1.5 eV": 17, "2 eV": 19, "3 eV": 13, "5 eV": 7.0}, "colour_CIELAB": {"L*": 76, "a*": 2, "b*": 2, "C*": 3}, "sunlight_absorbed_by_an_opaque_piece_percent": 47, "daylight_through_a_10_nm_film_percent": 27, "width_of_hyperbolic_range_eV": 0.0, "absorption_of_a_small_sphere_in_water_um2_per_um3": {"400 to 700 nm": 16, "700 to 1350 nm": 6.7}, "mean_interband_ε2_from_800_to_2500_nm": 20}, "ground_state": {"method": "r²SCAN", "program": "dft", "energy_above_hull_meV_per_atom": 118, "magnetic_order": "none"}, "notes_on_the_results": {"notes": ["The free electrons' plasma energy is 4.18 eV (3.8 across c and 4.8 along c). The plasmon is given for light polarised along c, where the crystal conducts best. That polarisation's ε₁ first rises through zero at 0.98 eV, but with an ε₂ of 14 that is too damped to count as a plasmon. The lowest zero that is sharp, or has little loss, is the plasmon at 14.30 eV.", "Up to 8 eV, the mean ε₂ of the transitions between bands has a local peak of 20 at 1.8 eV. For light polarised along c, the ε₂ of the transitions between bands is already over 1 at 0.3 eV, the lowest energy that is looked at, so no onset is given. A clear window, in which it stays under 1 just above the plasmon, is looked for only where the plasmon lies under 5 eV.", "At 633 nm, depending on the polarisation, it reflects 53% across c and 50% along c, a contrast of 2 points by the unrounded values.", "The absorption of a small sphere of it in water has no strong, clear peak between 0.5 and 5 eV, but rises to 71 μm² per μm³ by 5 eV. The sphere's plasmon needs ε₁ near −3.5 and a small ε₂.", "From 2.74 eV to 3.69 eV, ε₁ is negative for one polarisation and positive for another, and that is the widest of several such stretches. But to count as hyperbolic it has to be larger in size than ε₂ in both, and no such range is 0.05 eV wide. Within that stretch it comes nearest at 3.36 eV, where ε is −3.1 + 12i across c and 3.2 + 11i along c."]}, "run_times": {"this_property": ["r²SCAN single point with independent-particle optics (5 atoms, 588 k-points, 294-point k-mesh for the optics, 63 bands, k·p interpolation between the k-points): 26 s on 4 vCPUs (AMD EPYC)."]}}